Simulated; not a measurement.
{"material": "amorphous ZnSnO₃", "defect": "interstitial Cl", "method": "These results are calculated by density functional theory, in the hybrid HSE06 unless a key names another functional. The film is modelled by 6 periodic cells, with no surface, which were chosen from 8 for a low energy and a wide gap. First the learned potential PET-MAD-S 1.6 quenched them from the melt at about 60 K/ps, with springs to keep hot anions from pairing. r²SCAN then aged each by keeping whichever of over 100 local disturbances lowered it, and r²SCAN+rVV10 relaxed it to zero stress. Plain r²SCAN then relaxed its atoms once more. Each site is a random hollow of a cell. The film only relaxes about the defect, and isn't melted or annealed with it, so an impurity that was there during growth may be bonded otherwise. The search can move the defect by a bond or more, and to another place at each charge. Our plane-wave PAW DFT code relaxed each charge at fixed volume and spin, first in r²SCAN (500 eV) from distorted starts and from the neighbouring charges' structures, and then in HSE06 (450 eV) from the best of those, at the k-point (¼, ¼, ¼), with Γ too for the band edges. Spin–orbit coupling and zero-point motion are left out. Charged cells have Kumagai and Oba's correction, and vertical levels that of Gake et al., both in our own code, with the film's dielectric constants from perturbation theory in r²SCAN, at Γ in one to three of its cells.", "known_error": "In our tests, mostly on vacancies, H and main-group guests in oxides and nitrides, a site's thermodynamic level in HSE06 moved by 0.05 eV in VASP at the same structures (root mean square), by 0.2 in a cell four times as large, and by 0.2 with 60% more starts, which moved a mean of six sites by 0.1. Most hardly moved, and a few by 1 eV or more. Those starts moved HSE06's vertical levels by 0.4 eV, and formation energies in both HSE06 and r²SCAN by 0.2, apart from two sites in Si₃N₄. Where we compared them, HSE06's gaps of such cells lay from about 1.5 eV under measured ones (SiO₂ and AlN) to about 1 over (Nb₂O₅), so whether a level near an edge is in a real film's gap isn't settled.", "check_against_measurements": "In HSE06, eleven vertical levels in amorphous oxides were 0.9 eV from measured absorption, photoemission and detrapping energies (root mean square), which misses our bar of 0.6, though an absorption also has the attraction that these leave out. The error in a change was 1.2 eV, against 2.1 for predicting none. HSE06's thermodynamic levels in two silicate glasses failed against redox potentials in melts: under 80% of pairs were in order, and changes were worse than predicting none. A melt compensates each charge and these cells don't, and the errors follow the defect's charge, by about 1 eV for each unit.", "definitions": "A level is the Fermi level at which two relaxed charges are equal in energy, whatever barrier lies between them. A vertical level keeps the atoms of its first charge, and has no attraction between electron and hole. Each method's edges are its own highest filled and lowest empty levels of the same cell with nothing added. They can be tail states, and they and the film's own traps can lie on the miscoordinated atoms that a fast quench leaves. U is the level at which a charge gains an electron less that at which it loses one. It is given only at sites where every carrier is on or beside the defect, so its mean needn't be the difference of the mean levels. A carrier counts as spread if under about half of it lies in a sphere of 15 atoms' volume. So small a cell can't hold a shallow, hydrogen-like state. A state with no unpaired electron is spin-restricted. Each method has its own state of each charge, which is the lowest that it found, except that one with a spread carrier has to be 0.7 eV lower to count, and one with a carrier trapped elsewhere 0.5 eV. Charges that weren't tried can be lower, as the film itself can trap further carriers. A bond is any contact within 0.45 Å of the covalent radii's sum that no third atom bridges at over 80°. Formation energies have the Fermi level at the method's own valence edge, and exchange atoms with Cl₂ molecules. They leave out what the glass itself gained, where undoing the defect shows a gain.", "charges_tried": ["+1", "0", "−1"], "sites": 6, "levels": [{"charges": "+1/0", "above_valence_edge_in_hse06_ev": {"mean": 2.05, "standard_deviation": 0.32, "sites": 6}, "below_conduction_edge_in_hse06_ev": {"mean": 0.46, "standard_deviation": 0.34, "sites": 6}, "above_valence_edge_by_site_in_hse06_ev": [2.41, 2.04, 1.91, 2.34, 1.51, 2.08], "above_valence_edge_where_all_carriers_are_on_or_beside_the_defect_in_hse06_ev": {"mean": 2.11, "standard_deviation": 0.21, "sites": 4}, "above_valence_edge_in_r2scan_ev": {"mean": 0.97, "standard_deviation": 0.31, "sites": 6}, "notes_on_hse06": ["At 2 of the 6 sites a carrier lies mainly on the film's atoms beyond the defect's first neighbours at charge 0, in a trap that the film has anyway or that the defect made.", "At 1 of the 6 sites it lies above the conduction edge, so charge 0 is at best metastable."]}, {"charges": "0/−1", "above_valence_edge_in_hse06_ev": {"mean": 1.28, "standard_deviation": 0.23, "sites": 6}, "below_conduction_edge_in_hse06_ev": {"mean": 1.22, "standard_deviation": 0.21, "sites": 6}, "above_valence_edge_by_site_in_hse06_ev": [1.06, 1.61, 1.21, 1.5, 1.04, 1.28], "above_valence_edge_where_all_carriers_are_on_or_beside_the_defect_in_hse06_ev": {"mean": 1.29, "standard_deviation": 0.23, "sites": 4}, "above_valence_edge_in_r2scan_ev": {"mean": 0.45, "standard_deviation": 0.22, "sites": 6}, "notes_on_hse06": ["At 2 of the 6 sites a carrier lies mainly on the film's atoms beyond the defect's first neighbours at charge 0, in a trap that the film has anyway or that the defect made."]}, {"charges": "+1/−1", "above_valence_edge_in_hse06_ev": {"mean": 1.66, "standard_deviation": 0.23, "sites": 6}, "below_conduction_edge_in_hse06_ev": {"mean": 0.84, "standard_deviation": 0.23, "sites": 6}, "above_valence_edge_by_site_in_hse06_ev": [1.74, 1.82, 1.56, 1.92, 1.28, 1.68], "above_valence_edge_in_r2scan_ev": {"mean": 0.71, "standard_deviation": 0.22, "sites": 6}}], "vertical_levels": [{"from_charge": "0", "to_charge": "+1", "above_valence_edge_in_hse06_ev": {"mean": -0.15, "standard_deviation": 0.21, "sites": 2}, "below_conduction_edge_in_hse06_ev": {"mean": 2.6, "standard_deviation": 0.29, "sites": 2}, "above_valence_edge_by_site_in_hse06_ev": [0.0, null, -0.3, null, null, null], "notes_on_hse06": ["At 4 of the 6 sites there is no value, as a carrier lay away from the defect, the orbital nearest the gap wasn't the defect's, the changed state wasn't found on it, or a calculation failed. The mean leaves such sites out.", "At 1 of the 6 sites it lies within the valence band."]}, {"from_charge": "0", "to_charge": "−1", "above_valence_edge_in_hse06_ev": {"mean": 3.09, "standard_deviation": 0.19, "sites": 4}, "below_conduction_edge_in_hse06_ev": {"mean": -0.57, "standard_deviation": 0.28, "sites": 4}, "above_valence_edge_by_site_in_hse06_ev": [3.23, 3.24, 3.06, null, null, 2.85], "notes_on_hse06": ["At 4 of the 6 sites it lies within the conduction band.", "At 2 of the 6 sites there is no value, as a carrier lay away from the defect, the orbital nearest the gap wasn't the defect's, the changed state wasn't found on it, or a calculation failed. The mean leaves such sites out."]}, {"from_charge": "−1", "to_charge": "0", "above_valence_edge_in_hse06_ev": {"mean": 0.09, "standard_deviation": 0.1, "sites": 2}, "below_conduction_edge_in_hse06_ev": {"mean": 2.49, "standard_deviation": 0.01, "sites": 2}, "above_valence_edge_by_site_in_hse06_ev": [null, null, 0.02, null, null, 0.17], "notes_on_hse06": ["At 4 of the 6 sites there is no value, as a carrier lay away from the defect, the orbital nearest the gap wasn't the defect's, the changed state wasn't found on it, or a calculation failed. The mean leaves such sites out."]}], "u_by_charge_in_hse06_ev": {"0": {"mean": -0.82, "standard_deviation": 0.39, "sites": 4}}, "states_in_hse06": [{"charge": "+1", "sites_by_where_its_carriers_lie": {"on or beside the defect": 6}, "sites_where_it_is_the_lowest_of_the_charges_tried_somewhere_in_the_gap": 6, "sites_by_unpaired_electrons": {"0": 6}, "sites_with_a_new_bond_between_anions": {"Cl–O": 6}, "bonds_of_the_added_Cl": {"O": {"mean_number": 1.3, "mean_length_angstrom": 1.79}, "Sn": {"mean_number": 0.3, "mean_length_angstrom": 2.59}, "Zn": {"mean_number": 0.3, "mean_length_angstrom": 2.45}}, "formation_energy_in_hse06_ev": {"mean": -0.05, "standard_deviation": 0.8, "sites": 6}, "formation_energy_in_r2scan_ev": {"mean": 0.56, "standard_deviation": 0.83, "sites": 6}}, {"charge": "0", "sites_by_where_its_carriers_lie": {"on or beside the defect": 4, "some trapped elsewhere in the film": 2}, "sites_where_it_is_the_lowest_of_the_charges_tried_somewhere_in_the_gap": 0, "sites_by_unpaired_electrons": {"1": 6}, "sites_by_element_with_most_spin": {"O": 5, "Cl": 1}, "the_guests_spin_and_bonds_are_of": "the 4 of these sites with no carrier elsewhere", "spin_on_the_added_Cl_where_the_state_has_unpaired_electrons": {"mean": 0.34, "standard_deviation": 0.13, "sites": 4}, "bonds_of_the_added_Cl": {"Sn": {"mean_number": 1.0, "mean_length_angstrom": 2.56}, "Zn": {"mean_number": 1.0, "mean_length_angstrom": 2.5}}, "formation_energy_in_hse06_ev": {"mean": 2.0, "standard_deviation": 0.89, "sites": 6}, "formation_energy_in_r2scan_ev": {"mean": 1.54, "standard_deviation": 0.91, "sites": 6}}, {"charge": "−1", "sites_where_it_is_the_lowest_of_the_charges_tried_somewhere_in_the_gap": 6, "sites_by_unpaired_electrons": {"0": 6}, "bonds_of_the_added_Cl": {"Zn": {"mean_number": 1.3, "mean_length_angstrom": 2.44}, "Sn": {"mean_number": 1.0, "mean_length_angstrom": 2.48}}, "formation_energy_in_hse06_ev": {"mean": 3.28, "standard_deviation": 0.89, "sites": 6}, "formation_energy_in_r2scan_ev": {"mean": 1.98, "standard_deviation": 0.89, "sites": 6}}], "film": {"cells": 6, "atoms_in_a_cell": {"O": 63, "Sn": 21, "Zn": 21}, "atoms_of_all_its_cells_by_number_of_bonds_in_r2scan": {"O": {"2": 3, "3": 251, "4": 124}, "Sn": {"4": 1, "5": 35, "6": 90}, "Zn": {"3": 5, "4": 87, "5": 31, "6": 3}}, "density_in_r2scan_rvv10_g_per_cm3": 6.31, "static_dielectric_constant_in_r2scan": 15.21, "electronic_dielectric_constant_in_r2scan": 4.31, "gap_in_hse06_ev": 2.5, "gap_in_r2scan_ev": 1.29, "cells_found_to_trap_one_hole_stably_with_nothing_added_in_hse06": "6 of 6", "level_of_that_hole_above_valence_edge_in_hse06_ev": {"mean": 0.72, "standard_deviation": 0.16, "sites": 6}, "cells_found_to_trap_one_electron_stably_with_nothing_added_in_hse06": "0 of 6"}, "run_times": ["a batch of r²SCAN relaxations in our DFT code, 137 runs (105 to 106 atoms): 14 to 1,044 s each on 16 vCPUs (AMD EPYC, Intel Xeon).", "a batch of r²SCAN single points in our DFT code, 6 runs (105 atoms): 11 to 14 s each on 16 vCPUs (AMD EPYC).", "a batch of HSE06 relaxations in our DFT code, 33 runs (2 to 106 atoms): 10 to 1,860 s each on 16 vCPUs (AMD EPYC).", "a batch of HSE06 single points in our DFT code, 10 runs (105 to 106 atoms): 33 to 575 s each on 16 vCPUs (AMD EPYC)."]}